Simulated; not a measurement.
{"formula": "Cs2NaFeF6", "space_group": "Fm-3m", "property": "lattice thermal conductivity", "of": {"temperature_K": 600}, "method": {"name": "the phonons' Boltzmann equation with three-phonon, four-phonon and isotope scattering but none by spins, and wave-like tunnelling between branches, on forces from r²SCAN+U", "program": "The DFT code, phono3py 4.13 and FourPhonon 1.3, with our own scripts for the force constants", "known_error": "In our tests near 300 K, some in PBEsol, crystals that were too anharmonic for this method or had imaginary modes came out at 0.3 to 4 times the measured value."}, "notes": ["Wavevectors q are in the reciprocal axes of the conventional cell.", "The remaining notes are on the crystal's structure and ground state.", "The measured crystal that matches it was made under high pressure, and may be only metastable at normal pressure.", "In our tests on five chlorides and bromides, the gap in r²SCAN with a U was up to 1.5 eV too narrow. We have tested no fluoride, whose gap may be several eV too narrow.", "r²SCAN+U can choose the wrong magnetic order, or give one to a crystal that really has none."], "caution": "Some of these results are doubtful; see the notes after them.", "values": {"conductivity_W_per_m_K": null}, "structure": {"cell": {"a": 8.721}, "sites": [["Cs", "8c", 0.25, 0.25, 0.25], ["Na", "4a", 0, 0, 0], ["Fe", "4b", 0.5, 0.5, 0.5], ["F", "24e", 0.275, 0, 0]], "relaxed_in": "r²SCAN+U (U = 2.5 eV on Fe)", "starting_structure": "a measured one from the Crystallography Open Database"}, "ground_state": {"method": "r²SCAN+U", "program": "dft", "energy_above_hull_meV_per_atom": 0, "magnetic_order": "antiferromagnetic"}, "notes_on_the_results": {"notes": ["The conductivity isn't settled, since in displacements as large as thermal motion's at 600 K the cubic forces are 39.3% of the harmonic ones, and we trust force constants of the lattice at rest only up to 30%. The fitted force constants give no imaginary phonon.", "Its phonons' widths are on average 12.4% of their frequencies, where we trust this perturbation theory only up to 8%. Without four-phonon scattering, whose calculated rates are unsure once they are so high, the mean width would be 5.9%. The solution itself came to 0.94 W/(m K), as a mean over directions. That and the figures below may be far off, and count as no values. In our tests, crystals that were too anharmonic mostly came out at 0.4 to 0.9 times their measured conductivities, but CuI at 4 times. The force constants were fitted to the forces in 26 randomly displaced supercells, with Born charges found by perturbation theory with PBEsol+U, on the crystal as relaxed in that, with a U of 3.5 eV on Fe.", "The forces are those of the antiferromagnetic state that was calculated, at 0 K. Its spins then have less symmetry than the crystal, so the fit averages the force constants over their domains, and misses the harmonic forces by 0.6%. Heat that the spins carry is left out, and so is their scattering of phonons. That scattering would lower the lattice's part, above all where the spins are disordered. In our test at 300 K, MnF₂, MnO and MnTe, and NiO and Fe₂O₃ with a U, came out at 0.7 to 1.4 times their measured conductivities, but Cr₂O₃ at 3.4 times.", "The heat capacity is 2.43 MJ/(m³ K). In displacements as large as classical thermal motion's, the cubic forces are 39% of the harmonic ones. The strongest bonds set that figure, which says little of a loosely held atom. Over all the modes, most of which carry little heat, the phonons' widths are on average 12.4% of their frequencies, and would be 5.9% without four-phonon scattering. Four-phonon collisions make 24% of the scattering of those that carry the heat.", "Half of the heat is carried by phonons below 41 cm⁻¹, and nine tenths below 113, in a spectrum that reaches 487 and whose widest gap runs from 199 to 245. Half is carried by free paths of over 10 nm, in modes that hold 0.59% of the heat capacity. Half is carried by phonons that are faster than 2.1 km/s, and half by those that live longer than 3.4 ps. These medians follow whichever modes still carry the heat, so more scattering can raise them.", "By frequency, in steps of 50 cm⁻¹ from zero, the shares of the heat are 63, 27, 2, 1, 0 and 2%, with 4% above 300. By branch, counted from the lowest at each wavevector, the first 6 carry 22, 34, 29, 1, 1 and 3%, and the other 24 together 10%.", "These are the 8 modes with the largest shares of the heat on this mesh of 729 wavevectors, each with its number of equivalent wavevectors, its frequency, speed and lifetime, and their joint share: branch 3 at q = (1/9, 1/9, 1/9), ×8, 30 cm⁻¹, 3.9 km/s, 9.2 ps, 10.6%; branch 2 at q = (2/9, 2/9, 0), ×12, 29 cm⁻¹, 2.3 km/s, 13 ps, 6.1%; branch 3 at q = (1/3, 1/9, 1/9), ×24, 52 cm⁻¹, 3.3 km/s, 3.4 ps, 5.8%; branch 1 at q = (2/9, 0, 0), ×6, 20 cm⁻¹, 2.3 km/s, 19 ps, 5.3%; branch 2 at q = (2/9, 0, 0), ×6, 20 cm⁻¹, 2.3 km/s, 19 ps, 5.3%; branch 2 at q = (1/3, 1/9, 1/9), ×24, 32 cm⁻¹, 2.1 km/s, 6.6 ps, 4.7%; branch 3 at q = (2/9, 2/9, 0), ×12, 46 cm⁻¹, 3.5 km/s, 3.9 ps, 4.0%; branch 2 at q = (1/3, 1/3, 1/9), ×24, 42 cm⁻¹, 2.1 km/s, 4.4 ps, 2.8%. The modes nearest Γ also stand for the longer waves that the mesh misses, so their shares, and those of the lowest frequencies, depend on the mesh. The four-phonon rates are sampled at random, so the lifetime and share of a mode that is scattered mostly that way can be far off.", "It would be 26% higher without four-phonon scattering, the same with one isotope of each element, and the same by relaxation times, which treat every collision as resisting the flow. Tunnelling between modes gives 29% of it, or 0.27 W/(m K), which is left out of the shares of the heat above. Our own correction for the longest sound waves, which phono3py's mesh samples poorly, gives 11% of the conductivity. In grains of 100 nm, whose walls scatter every phonon, it is 0.84 W/(m K), or 89% as much. That includes 0.27 W/(m K) of tunnelling, which was calculated again with the walls' scattering added to the modes' widths. Of the heat in those grains, tunnelling aside, half is carried below 44 cm⁻¹ and nine tenths below 127, and the lowest three branches carry 83%. Tunnelling isn't calculated again for the mean values without four-phonon scattering and with one isotope of each element, but is held at 0.27 W/(m K).", "By the fitted force constants, the lowest optical mode at Γ is 82 cm⁻¹, with 99% of its kinetic energy on Cs; and the lowest mode of the waves that double the cell, at L, is 53 cm⁻¹, moving the atoms mostly across the wavevector, with 69% of its kinetic energy on Cs, 19% on F and 11% on Fe. A mode can be low because its atoms are heavy, so these shares needn't show which atom is held most loosely.", "At 600 K its phonons are strongly damped. Heat then also shifts their frequencies, which is left out, and can change the value by a third or more.", "A separate calculation of its harmonic spectrum, by frozen waves, found no imaginary mode at its own wavevectors."]}, "run_times": {"this_property": ["Drawing of randomly displaced supercells: 1 s on 4 vCPUs (AMD EPYC).", "r²SCAN+U single point, 30 runs (spin-polarised): from 11 s (80 atoms, 2 k-points) to 46 s (100 atoms, 6 k-points) on 16 vCPUs (AMD EPYC), summing to 11 min.", "PBEsol+U single point, 2 runs (20 atoms, spin-polarised): 11 s (36 k-points) and 15 s (108 k-points) on 4 vCPUs (AMD EPYC).", "PBEsol+U relaxation (20 atoms, 36 k-points, spin-polarised, 5 steps): 19 s on 4 vCPUs (AMD EPYC).", "PBEsol+U single point with band energies (20 atoms, 108 k-points, bands at 43 k-points, spin-polarised): 16 s on 16 vCPUs (AMD EPYC).", "PBEsol+U single point with band energies (20 atoms, 108 k-points, bands at 12 k-points, spin-polarised): 27 s on 4 vCPUs (Intel Xeon).", "PBEsol+U DFPT permittivity and Born charges with their ground state (20 atoms, 36 k-points, further k-points of its own for the field's response, spin-polarised): 18 s on 16 vCPUs (AMD EPYC).", "phono3py and FourPhonon, phonon Boltzmann transport with three-phonon scattering and randomly sampled four-phonon processes, after a fit of force constants to given forces (10 atoms, 729 three-phonon q-points): 50 s on 16 vCPUs (AMD EPYC).", "Together these used 3.5 vCPU-hours."]}}